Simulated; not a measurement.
{"formula": "YRh2GeSi", "space_group": "I4mm", "property": "relaxed structure and formation energy", "method": {"name": "r²SCAN", "program": "dft", "known_error": "On alloys and other crystals with few anions or none in our tests, it missed measured formation enthalpies by 0.05 eV per atom and volumes by 1.5% on average. Its competing phases and elements may have used any of our builds. Put on one zero, their energies agreed within 0.13 meV per atom in nine of ten, but about one magnetic run in fifty ended in another state."}, "notes": ["A learned potential took the relaxation's first steps, and DFT finished it. No distortion of lower symmetry was looked for, except any that an order of spins or orbitals brings, so the crystal may be unstable against one.", "The hull is built from a list of measured and predicted phases of these elements, in the same method. Most of those were relaxed by a learned potential and then loosely by DFT, which in a few left the potential's cell as it was.", "In our tests the cohesive energies of 22 transition metals missed by 0.4 eV per atom on average, and a compound carries its elements' errors in proportion.", "The states at the Fermi level are averaged over about 0.1 eV.", "The formation energy is relative to hcp Y (ferromagnetic in r²SCAN, unlike the real metal; the moments lower that metal by about 40 meV per Y atom), fcc Rh, diamond Ge and diamond Si.", "Our list of phases has no other structure of this formula, so none was compared."], "values": {"formation_energy_eV_per_atom": -1.081, "energy_above_hull_meV_per_atom": 0, "cohesive_energy_eV_per_atom": 5.79, "band_gap_eV": 0.0, "states_at_fermi_level_per_eV_per_atom": 0.47, "unenhanced_sommerfeld_coefficient_mJ_per_K2_per_mol_of_atoms": 1.1, "density_g_per_cm3": 7.82, "volume_Å3_per_atom": 16.8, "magnetic_order": "none", "dimensions_of_bonding": 3, "is_polar": true, "nearest_neighbours_Å": {"Rh–Si": 2.36, "Rh–Ge": 2.47, "Y–Ge": 3.12}, "neighbours": {"Y": "4 Ge at 3.12 Å, 4 Si at 3.15 Å and 8 Rh (4 at 3.20 and 4 at 3.30 Å)", "Rh": "2 Si at 2.36 Å, 2 Ge at 2.47 Å, 4 Rh at 2.88 Å and 4 Y (2 at 3.20 and 2 at 3.30 Å)", "Ge": "4 Rh at 2.47 Å, 1 Si at 2.48 Å and 4 Y at 3.12 Å", "Si": "4 Rh at 2.36 Å, 1 Ge at 2.48 Å and 4 Y at 3.15 Å"}, "lowest_mixture_of_other_formulas": [{"formula": "YRh2Ge2", "space_group": "I4/mmm", "share_of_atoms": 0.5, "formation_energy_eV_per_atom": -0.955, "structure_is_from": "the Materials Project"}, {"formula": "YRh2Si2", "space_group": "I4/mmm", "share_of_atoms": 0.5, "formation_energy_eV_per_atom": -1.194, "structure_is_from": "the Materials Project"}], "energy_above_that_mixture_meV_per_atom": -7}, "structure": {"cell": {"a": 4.072, "c": 10.134}, "sites": [["Y", "2a", 0, 0, 0], ["Rh", "4b", 0, 0.5, 0.2434], ["Ge", "2a", 0, 0, 0.3808], ["Si", "2a", 0, 0, 0.6256]], "relaxed_in": "r²SCAN", "before_relaxation": {"source": "a calculated one from the Open Quantum Materials Database", "space_group": "I4mm", "cell": {"a": 4.1, "c": 10.193}, "sites": [["Y", "2a", 0, 0, 0], ["Rh", "4b", 0, 0.5, 0.2439], ["Ge", "2a", 0, 0, 0.3821], ["Si", "2a", 0, 0, 0.6253]]}}, "notes_on_the_results": {"notes": ["The relaxed crystal is itself among the listed phases, one built by analogy with a form of CeRh₂GeSi.", "No lower state came from starting with parallel spins."]}, "run_times": {"relaxation_and_ground_state": ["The learned potential PET-MAD, first guess at the structure, which DFT may not use (5 atoms): 17 s on 4 vCPUs (Intel Xeon).", "r²SCAN single point, 5 runs (5 atoms): from 5 s (400 k-points, light settings) to 9 s (128 k-points, spin-polarised) on 4 vCPUs (AMD EPYC), summing to 35 s.", "r²SCAN relaxation (5 atoms, 512 k-points, 5 steps): 14 s on 4 vCPUs (AMD EPYC).", "r²SCAN single point with band energies (5 atoms, 512 k-points, bands at 284 k-points): 19 s on 4 vCPUs (AMD EPYC).", "Together these used 5.7 vCPU-minutes."]}}